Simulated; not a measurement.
{"series": "Capture at the levels of C_O–Y_Hf in monoclinic HfO₂", "what_changes": "the charge", "about": "These values are gathered from the members' own records, and the series may have further members that aren't given here. A pair of members is compared in the methods that have both. The methods disagree on it if two put it in opposite orders, each by more than any stated margin, and it's otherwise too close to tell if one is within that margin. Signs are counted likewise. A percentage is null where the mean size is within the margin. Agreement between methods doesn't show that they're right.", "quantities": [{"quantity": "the level above the valence band, in eV", "methods_and_checks": ["DFT, in supercells of 120 to 224 sites, with the screened hybrid HSE06, r²SCAN with 1/ε∞ of exact exchange (DD-r²SCAN), the middle-range hybrid HISS and plain r²SCAN. Each has its own band edges and its own curves, along the line between the two charges' minima. A small v is a vacancy. HSE06's levels passed their lab check, missing 55 measured ones, mostly in Si, Ge and GaN, by 0.13 eV on average (10% of the gap), while HISS's and r²SCAN's failed it. HSE06's differences within a host missed by 0.14 eV, nearly their own mean size, its only three in oxides were about 0.4 eV too shallow, and no gate oxide or silicon nitride was checked."], "members": [{"member": "(+3/+2)", "note": "It lies on site 2 of O's 2 kinds (3 Hf at a mean 2.08 Å in the crystal). Its own record has further notes. In C_O–Y_Hf(+3), C has left its site. In C_O–Y_Hf(+2), C has left its site.", "HSE06": 2.62, "DD-r²SCAN": 2.97, "HISS": 3.12, "r²SCAN": 1.8}, {"member": "(+2/+1)", "note": "It lies on site 2 of O's 2 kinds (3 Hf at a mean 2.08 Å in the crystal). +1 is never the stable charge. Its own record has further notes. In C_O–Y_Hf(+2), C has left its site.", "HSE06": 3.29, "DD-r²SCAN": 3.79, "HISS": 3.9, "r²SCAN": 2.52}, {"member": "(+1/0)", "note": "It lies on site 2 of O's 2 kinds (3 Hf at a mean 2.08 Å in the crystal). +1 is never the stable charge. Its own record has further notes.", "HSE06": 2.93, "DD-r²SCAN": 3.26, "HISS": 3.47, "r²SCAN": 2.09}, {"member": "(-2/-3)", "note": "It lies on site 1 of O's 2 kinds (4 Hf at a mean 2.20 Å in the crystal). Its own record has further notes.", "HSE06": 3.72, "DD-r²SCAN": 4.28, "HISS": 4.47, "r²SCAN": 2.97}], "agreement": {"margin": 0.03, "all methods": {"on_each_member's_sign": {"agree": 4, "disagree": 0}, "on_each_pair's_order": {"agree": 6, "disagree": 0}}, "DD-r²SCAN against HSE06": {"on_each_member's_sign": {"agree": 4, "disagree": 0}, "on_each_pair's_order": {"agree": 6, "disagree": 0}, "mean_difference": 0.435, "mean_absolute_difference_as_percent_of_the_mean_size": 13.9, "mean_absolute_difference_in_changes_between_members_as_percent_of_their_mean_size": 23.0}, "HISS against HSE06": {"on_each_member's_sign": {"agree": 4, "disagree": 0}, "on_each_pair's_order": {"agree": 6, "disagree": 0}, "mean_difference": 0.6, "mean_absolute_difference_as_percent_of_the_mean_size": 19.1, "mean_absolute_difference_in_changes_between_members_as_percent_of_their_mean_size": 22.4}, "r²SCAN against HSE06": {"on_each_member's_sign": {"agree": 4, "disagree": 0}, "on_each_pair's_order": {"agree": 6, "disagree": 0}, "mean_difference": -0.795, "mean_absolute_difference_as_percent_of_the_mean_size": 25.3, "mean_absolute_difference_in_changes_between_members_as_percent_of_their_mean_size": 8.7}}}, {"quantity": "the mean of the two charges' relaxation energies, in eV", "methods_and_checks": ["DFT, in supercells of 120 to 224 sites, with the screened hybrid HSE06, r²SCAN with 1/ε∞ of exact exchange (DD-r²SCAN), the middle-range hybrid HISS and plain r²SCAN. Each has its own band edges and its own curves, along the line between the two charges' minima. A small v is a vacancy. These missed their lab check: 20 in HSE06, mostly in GaN, were too large by 0.17 eV on average (53% of their mean), as an offset and not a factor, though changes within a host were good to 28%."], "members": [{"member": "(+3/+2)", "note": "It lies on site 2 of O's 2 kinds (3 Hf at a mean 2.08 Å in the crystal). Its own record has further notes. In C_O–Y_Hf(+3), C has left its site. In C_O–Y_Hf(+2), C has left its site.", "HSE06": 1.36, "DD-r²SCAN": 1.43, "HISS": 1.5, "r²SCAN": 1.26}, {"member": "(+2/+1)", "note": "It lies on site 2 of O's 2 kinds (3 Hf at a mean 2.08 Å in the crystal). +1 is never the stable charge. Its own record has further notes. In C_O–Y_Hf(+2), C has left its site.", "HSE06": 1.13, "DD-r²SCAN": 1.17, "HISS": 1.21, "r²SCAN": 1.07}, {"member": "(+1/0)", "note": "It lies on site 2 of O's 2 kinds (3 Hf at a mean 2.08 Å in the crystal). +1 is never the stable charge. Its own record has further notes.", "DD-r²SCAN": 1.28, "HISS": 1.32, "r²SCAN": 1.16}, {"member": "(-2/-3)", "note": "It lies on site 1 of O's 2 kinds (4 Hf at a mean 2.20 Å in the crystal). Its own record has further notes.", "HSE06": 0.97, "HISS": 1.04}]}, {"quantity": "the classical barrier to capturing an electron, in eV, where the level is in the gap and the curves give one under 2.5", "methods_and_checks": ["DFT, in supercells of 120 to 224 sites, with the screened hybrid HSE06, r²SCAN with 1/ε∞ of exact exchange (DD-r²SCAN), the middle-range hybrid HISS and plain r²SCAN. Each has its own band edges and its own curves, along the line between the two charges' minima. A small v is a vacancy. These missed their lab check: half of 16 in HSE06 were 0.12 to 2.3 eV where the measured activation energy is under 0.09, so a high one doesn't show that the real capture is slow."], "members": [{"member": "(+3/+2)", "note": "It lies on site 2 of O's 2 kinds (3 Hf at a mean 2.08 Å in the crystal). Its own record has further notes. In C_O–Y_Hf(+3), C has left its site. In C_O–Y_Hf(+2), C has left its site. HSE06's, DD-r²SCAN's and HISS's rest on an extended curve."}, {"member": "(+2/+1)", "note": "It lies on site 2 of O's 2 kinds (3 Hf at a mean 2.08 Å in the crystal). +1 is never the stable charge. Its own record has further notes. In C_O–Y_Hf(+2), C has left its site."}, {"member": "(+1/0)", "note": "It lies on site 2 of O's 2 kinds (3 Hf at a mean 2.08 Å in the crystal). +1 is never the stable charge. Its own record has further notes."}, {"member": "(-2/-3)", "note": "It lies on site 1 of O's 2 kinds (4 Hf at a mean 2.20 Å in the crystal). Its own record has further notes."}]}, {"quantity": "the classical barrier to capturing a hole, in eV, where the level is in the gap and the curves give one under 2.5", "methods_and_checks": ["DFT, in supercells of 120 to 224 sites, with the screened hybrid HSE06, r²SCAN with 1/ε∞ of exact exchange (DD-r²SCAN), the middle-range hybrid HISS and plain r²SCAN. Each has its own band edges and its own curves, along the line between the two charges' minima. A small v is a vacancy. These missed their lab check: half of 16 in HSE06 were 0.12 to 2.3 eV where the measured activation energy is under 0.09, so a high one doesn't show that the real capture is slow."], "members": [{"member": "(+3/+2)", "note": "It lies on site 2 of O's 2 kinds (3 Hf at a mean 2.08 Å in the crystal). Its own record has further notes. In C_O–Y_Hf(+3), C has left its site. In C_O–Y_Hf(+2), C has left its site.", "r²SCAN": 0.08}, {"member": "(+2/+1)", "note": "It lies on site 2 of O's 2 kinds (3 Hf at a mean 2.08 Å in the crystal). +1 is never the stable charge. Its own record has further notes. In C_O–Y_Hf(+2), C has left its site."}, {"member": "(+1/0)", "note": "It lies on site 2 of O's 2 kinds (3 Hf at a mean 2.08 Å in the crystal). +1 is never the stable charge. Its own record has further notes."}, {"member": "(-2/-3)", "note": "It lies on site 1 of O's 2 kinds (4 Hf at a mean 2.20 Å in the crystal). Its own record has further notes. r²SCAN's rests on an extended curve."}]}]}